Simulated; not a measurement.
{"formula": "(NH4)2InF5", "space_group": "C2/c", "property": "Bader charges", "method": {"name": "r²SCAN+rVV10, with Bader's analysis of the density", "program": "our DFT code", "known_error": "In our tests on over 100 crystals, our DFT code's and VASP's mean charges of an element differed by 0.01 e in the median, and by about 0.3 e at most, in perchlorates, where our DFT code's match a calculation with all the electrons."}, "notes": ["A Bader charge is not an oxidation state: in a salt it's usually smaller, and in an alloy it also counts how the atoms share the space.", "Our own script averages the atoms' charges, and gives any maximum of the density on a bond between two like atoms of a non-metal or metalloid to those atoms.", "The remaining notes are on the crystal's structure and ground state.", "The gap in r²SCAN+rVV10 is typically 20 to 30% too narrow, by our tests."], "structure": {"cell": {"a": 11.163, "b": 6.794, "c": 7.814, "beta": 94.56}, "sites": [["N", "8f", 0.1676, 0.4952, 0.1794], ["H", "8f", 0.1128, 0.3991, 0.2382], ["H", "8f", 0.1187, 0.4023, 0.6058], ["H", "8f", 0.2187, 0.4187, 0.0978], ["H", "8f", 0.2253, 0.4402, 0.7729], ["In", "4a", 0, 0, 0], ["F", "4e", 0, 0.8771, 0.25], ["F", "8f", 0.0654, 0.2669, 0.4244], ["F", "8f", 0.1724, 0.1026, 0.0566]], "relaxed_in": "r²SCAN+rVV10", "starting_structure": "a calculated one from the Open Quantum Materials Database"}, "values": {"mean_charges_e": {"N": -1.21, "H": 0.52, "In": 2.19, "F": -0.78}, "mean_basin_volumes_Å3": {"N": 16.6, "H": 2.4, "In": 11.2, "F": 16.3}}, "ground_state": {"method": "r²SCAN+rVV10", "program": "our DFT code", "energy_above_hull_meV_per_atom": 0, "magnetic_order": "none"}, "run_times": {"this_property": ["Our DFT code, r²SCAN+rVV10 single point with Bader charges (32 atoms, 144 k-points): 15 s on 16 vCPUs (Intel Xeon)."]}}